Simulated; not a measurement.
{"formula": "Pr2GeI2", "space_group": "P-3m1", "property": "band gap", "method": {"name": "HSE06, without phonons or spin–orbit coupling", "program": "our DFT code", "known_error": "We have no test on a narrow gap among heavy atoms with 4f electrons in the core, and in our tests on 56 compounds of Tl, Pb or Bi, HSE06 without spin–orbit coupling missed the measured gap by 0.5 eV on average, and was usually too wide."}, "notes": ["Spin–orbit coupling, which is left out, may narrow or close this gap.", "In our tests on 207 iodides, it took 0.2 eV off the gap in the median, and up to 0.5.", "Real 4f levels can lie within the gap, and absorb light below it.", "The gap with spin–orbit coupling isn't calculated, since our PAW files with 4f electrons in the core are only scalar-relativistic.", "The remaining notes are on the crystal's structure and ground state.", "Pr is calculated as trivalent, with its 4f electrons held in the core, so their moment and levels are left out. Its PAW file is pslibrary's, regenerated with an added f projector that was set by agreement with VASP."], "caution": "The crystal's structure or ground state is in some doubt; see the notes after the results.", "structure": {"cell": {"a": 4.386, "c": 10.839}, "sites": [["Pr", "2d", "1/3", "2/3", 0.1527], ["Ge", "1a", 0, 0, 0], ["I", "2d", "1/3", "2/3", 0.6577]], "relaxed_in": "r²SCAN+rVV10", "starting_structure": "a calculated one, made by putting other elements into a structure from the Materials Project or the Crystallography Open Database and relaxing it with the learned potential PET-OMat"}, "values": {"band_gap_eV": 0.42, "gap_type": "indirect", "valence_top_at": "Γ", "conduction_bottom_at": "M", "least_direct_gap_eV": 0.68, "least_direct_gap_at": "M", "band_gap_with_spin_orbit_eV": null}, "ground_state": {"method": "r²SCAN+rVV10", "program": "our DFT code", "energy_above_hull_meV_per_atom": 0, "band_gap_eV": 0.26, "magnetic_order_without_4f_moments": "none"}, "notes_on_the_results": {"notes": ["The remaining notes are on the crystal's structure and ground state.", "A further run in VASP shows that spin–orbit coupling may open, close or invert a gap in the ground state."]}, "run_times": {"this_property": ["Our DFT code, HSE06 single point (5 atoms, 72 k-points): 11 s on 16 vCPUs (AMD EPYC).", "Our DFT code, HSE06 single point with band energies (5 atoms, 72 k-points, bands at 5 k-points): 34 s on 16 vCPUs (AMD EPYC).", "Together these used 12 vCPU-minutes."]}}